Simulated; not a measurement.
{"formula": "C13H14N4S", "space_group": "Pc", "property": "orbital make-up of the electronic states", "method": {"name": "r²SCAN+rVV10, with Löwdin's projections of the states", "program": "our DFT code", "known_error": "In our tests on 61 crystals, our DFT code and VASP agreed within 0.05 eV on a centre and 1 point on a share nine times in ten, but another choice of orbitals often changes a share by 10 to 60% of itself, and typically moves a centre by 0.1 eV, or by 0.3 for an early metal's d and 0.7 for a metal's p."}, "notes": ["Our DFT code projects the states on free atoms' orbitals, made orthogonal by Löwdin's method, and our own script averages over energy, so counts and shares are approximate.", "A shell's centre is the mean energy of the middle 80% of its filled states, over all its element's atoms, and its marks are the means around their 10% and 90% points. Its count includes its share of the bonds, so a formally empty shell has one too.", "Energies are from the valence-band top, and states are counted down to −12 eV. A shell may have gaps between its marks, so its centre is a mean and needn't be a level. Weight in a distant band can pull a mark far out, and the centre too.", "The shares of the highest filled and the lowest empty state are means over any states that are degenerate with them. Those within 0.3 eV can differ, since a flatter band nearby can outweigh that state.", "The rest of the states lies in shells that aren't named, such as most elements' outer s, or in no orbital, as between the atoms.", "The remaining notes are on the crystal's structure and ground state.", "In a crystal of molecules, the gap in r²SCAN+rVV10 was typically 35 to 45% narrower than by G₀W₀ in our tests."], "caution": "Some of these results are doubtful; see the notes after them.", "values": {"filled_shells": {"C 2p": {"electrons_per_atom": 2.7, "centre_eV": -5.39, "lower_mark_eV": -9.8, "upper_mark_eV": -1.7}, "H 1s": {"electrons_per_atom": 0.7, "centre_eV": -6.16, "lower_mark_eV": -10.1, "upper_mark_eV": -3.2}, "N 2p": {"electrons_per_atom": 3.5, "centre_eV": -4.66, "lower_mark_eV": -9.6, "upper_mark_eV": -0.9}, "S 3p": {"electrons_per_atom": 4.5, "centre_eV": -0.99, "lower_mark_eV": -4.5, "upper_mark_eV": 0.0}}, "shares_within_0.3_eV_of_the_valence_band_top_percent": {"S 3p": 84, "C 2p": 7, "N 2p": 6, "H 1s": 1, "the rest": 3}, "shares_within_0.3_eV_of_the_conduction_band_bottom_percent": {"C 2p": 68, "N 2p": 24, "H 1s": 1, "S 3p": 1, "the rest": 6}, "shares_of_the_highest_filled_state_percent": {"S 3p": 85, "C 2p": 8, "N 2p": 4, "H 1s": 1, "the rest": 3}, "shares_of_the_lowest_empty_state_percent": {"C 2p": 68, "N 2p": 25, "H 1s": 1, "the rest": 6}}, "structure": {"cell": {"a": 6.831, "b": 9.074, "c": 10.373, "beta": 108.58}, "sites": [["C", "2a", 0, 0.0042, 0], ["C", "2a", 0.0675, 0.2425, 0.4253], ["C", "2a", 0.1461, 0.4785, 0.335], ["C", "2a", 0.2323, 0.3549, 0.0395], ["C", "2a", 0.2987, 0.4408, 0.9508], ["C", "2a", 0.4109, 0.1565, 0.7563], ["C", "2a", 0.5104, 0.4472, 0.9723], ["C", "2a", 0.5606, 0.2856, 0.1624], ["C", "2a", 0.5834, 0.2097, 0.7278], ["C", "2a", 0.6108, 0.013, 0.93], ["C", "2a", 0.643, 0.3689, 0.0798], ["C", "2a", 0.7772, 0.1596, 0.8052], ["C", "2a", 0.7934, 0.06, 0.9103], ["H", "2a", -0.0106, 0.4859, 0.8258], ["H", "2a", 0.0681, 0.3487, 0.026], ["H", "2a", 0.1068, 0.0956, 0.0367], ["H", "2a", 0.1747, 0.494, 0.7401], ["H", "2a", 0.2044, 0.0492, 0.3903], ["H", "2a", 0.2349, 0.2662, 0.2914], ["H", "2a", 0.2574, 0.195, 0.6985], ["H", "2a", 0.5716, 0.5129, 0.9065], ["H", "2a", 0.5657, 0.2889, 0.6465], ["H", "2a", 0.617, 0.0656, 0.5102], ["H", "2a", 0.6596, 0.2234, 0.2478], ["H", "2a", 0.8085, 0.3724, 0.0997], ["H", "2a", 0.9143, 0.1981, 0.7837], ["H", "2a", 0.9798, 0.052, 0.5879], ["N", "2a", 0.0982, 0.0958, 0.4302], ["N", "2a", 0.1578, 0.3192, 0.3483], ["N", "2a", 0.358, 0.2785, 0.1433], ["N", "2a", 0.423, 0.0586, 0.8548], ["S", "2a", 0.9244, 0.3266, 0.5107]], "relaxed_in": "r²SCAN+rVV10", "starting_structure": "a measured one from the Crystallography Open Database"}, "ground_state": {"method": "r²SCAN+rVV10", "program": "our DFT code", "energy_above_hull_meV_per_atom": 192, "magnetic_order": "none"}, "notes_on_the_results": {"notes": ["What a shell has below the lowest energy that is counted, as in the 2s bands of N, O and F, is left out, so its count can be short. That limit may run through a band here, so the marks and centres of H 1s may depend on it."]}, "run_times": {"this_property": ["Our DFT code, r²SCAN+rVV10 single point with density of states (64 atoms, 36 k-points, 324-point k-mesh for the density of states): 2.7 min on 16 vCPUs (AMD EPYC)."]}}